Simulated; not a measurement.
{"formula": "MgAgSb", "space_group": "I-4c2", "property": "point defect", "of": {"defect": "O on Sb's site"}, "method": {"name": "r²SCAN supercell at one k-point, searched from several starting structures in PBEsol, corrected for its size, and set against HSE06's band edges", "program": "VASP 6.6.1, with our DFT code for the band edges and the permittivity, and pydefect 0.10.1 for the correction"}, "notes": ["Charges from +1 to −1 were calculated, in a supercell of 96 atoms whose images lie 13.0 Å apart. There, at one mean-value k-point, away from Γ, VASP relaxed ten defect structures with PBEsol, and then, with r²SCAN, the best at each charge that the defect held. A relaxation stops, often at its first step in the second functional, once it is predicted to gain under 4 meV more in the first or 8 meV in the second, and that gain is counted. One that runs out of steps may have up to 50 meV left. The size correction (after Kumagai and Oba) uses a static permittivity of 31 to 32 by axis.", "O₂ is taken as no richer than at 1000 K and 1 bar, and all else is at 0 K.", "Only the nearest neighbours are listed, so longer bonds may be left out."], "caution": "Some of these results are doubtful; see the notes after them.", "structure": {"cell": {"a": 9.221, "c": 12.653}, "sites": [["Mg", "16i", 0.0276, 0.2809, 0.1133], ["Ag", "4a", 0, 0, 0.25], ["Ag", "4b", 0, 0, 0], ["Ag", "8e", 0.2801, 0.2801, 0.25], ["Sb", "16i", 0.0267, 0.2661, 0.3832]], "relaxed_in": "r²SCAN", "starting_structure": "a measured one from the Crystallography Open Database"}, "values": {"host_band_gap_eV": 0.3, "stable_charges": null, "transition_levels": [{"charges": "0/-1", "above_valence_band_eV": null, "below_conduction_band_eV": null}], "formation_energy_with_fermi_level_at_valence_band_top_eV": {"0": null, "-1": 2.54}, "formation_energy_with_fermi_level_in_mid_gap_eV": null, "growth_for_these_energies": {"favours_the_defect": "most", "chemical_potentials_from_elements_at_0_K_eV": {"O": -5.08, "Sb": 0.0}, "in_equilibrium_with": ["the phases into which the crystal would decompose, in its place", "elemental Sb", "solid Mg₃Sb₂ from the Materials Project", "solid MgO from the Materials Project"]}}, "ground_state": {"method": "r²SCAN", "program": "our DFT code", "energy_above_hull_meV_per_atom": 23, "magnetic_order": "none"}, "notes_on_the_results": {"notes": ["Aligned by the mean electrostatic potential, HSE06's valence-band top lies 0.17 eV below r²SCAN's, and its conduction-band bottom 0.09 eV below r²SCAN's, whose gap is 0.22 eV with the supercell's settings. These values leave out spin–orbit coupling, which hardly changes the ground state's gap. Unless it is said below, a deep level stays put while those edges move, so its depth changes by that edge's shift.", "At a charge of −1, it has 4 Mg at 1.94 to 2.00 Å, where Sb had 4 Ag at 2.86 to 2.99 Å and 5 Mg at 2.96 to 3.42 Å (of which 1 Mg is now 4.23 Å away and 4 Ag are now 3.52 to 4.44 Å away), and lies 1.1 Å off the site, and one Mg atom has moved 2.5 Å towards the defect's site.", "These energies put the crystal 23 meV per atom above its competing phases of other formulas, which is within the functional's error, so it is taken as level with them, which narrows the chemical potentials' range or fixes them.", "By a count of its electrons it could be a donor, but no run at a positive charge gave a state that is counted. r²SCAN's valence band lies above HSE06's, and may cover a donor level. So any level near that band may be wrong, and a positive charge may be stable. The hole at a charge of 0 may then be deep, so that charge's energy and levels aren't settled. That charge may be the lowest in mid-gap, so the energy there isn't settled.", "These numbers aren't settled, and are only for information. The charges that came out stable are 0 and −1. With the Fermi level at the valence-band top, the formation energy came out at 2.54 eV at a charge of 0. Counted from the valence-band top, the runs put the level (0/−1) at 0.00 eV. In mid-gap the formation energy came out at 2.39 eV.", "Another form of this crystal is 3 meV per atom lower, so this one may be unstable to a distortion that this supercell can't hold.", "The remaining notes are on the crystal's structure and ground state.", "In r²SCAN, a gap as narrow as this crystal's is often half the real one, or less."], "on_the_method": {"known_error": "Twenty donors' levels were 0.15 eV from measured ones on average, but the seven deeper than 0.1 eV were 0.4 off and the worst 1.4; formation energies were 0.5 eV off for Schottky and Frenkel pairs, nearly all in halides, and a like calculation of neutral oxygen vacancies was 0.8 eV off."}}, "run_times": {"this_property": ["Our DFT code, r²SCAN single point (24 atoms, 16 k-points): 24 s on 4 vCPUs (Intel Xeon).", "Our DFT code, HSE06 single point with band energies, 3 runs (24 atoms, 3×3×3 k-mesh): from 3.2 min (bands at 4 k-points) to 5.4 min (bands at 10 k-points) on 32 vCPUs (Intel Xeon), summing to 14 min.", "Our DFT code, r²SCAN single point with band energies (24 atoms, 75 k-points, bands at 4 k-points): 71 s on 4 vCPUs (Intel Xeon).", "Our DFT code, r²SCAN DFPT Γ-point phonons, permittivity and Born charges with their ground state (24 atoms, 75 k-points, 8×8×8 k-mesh for the density and further k-points of its own for the field's response): 21 min on 16 vCPUs (Intel Xeon).", "pydefect, finite-size charge corrections, 9 runs: 2 s each on 4 vCPUs (AMD EPYC), summing to 18 s.", "Its runs, timed or not, include those on the perfect crystal, and any on an element, but not those behind its hull of competing phases."]}}